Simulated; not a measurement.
{"formula": "CoSi", "space_group": "C2/m", "property": "relaxed structure and formation energy", "method": {"name": "r²SCAN", "program": "dft", "known_error": "On magnetic metals in our tests, it missed measured formation enthalpies by 0.08 eV per atom and volumes by 2% on average. Its competing phases and elements may have used any of our builds. Put on one zero, their energies agreed within 0.13 meV per atom in nine of ten, but about one magnetic run in fifty ended in another state."}, "notes": ["A learned potential took the relaxation's first steps, and DFT finished it. No distortion of lower symmetry was looked for, except any that an order of spins or orbitals brings, so the crystal may be unstable against one.", "The hull is built from a list of measured and predicted phases of these elements, in the same method. Most of those were relaxed by a learned potential and then loosely by DFT, which in a few left the potential's cell as it was.", "In our tests the cohesive energies of 22 transition metals missed by 0.4 eV per atom on average, and a compound carries its elements' errors in proportion.", "The states at the Fermi level are averaged over about 0.1 eV.", "The formation energy is relative to ferromagnetic fcc Co (lower in r²SCAN than its usual form) and diamond Si.", "r²SCAN puts the magnetic metals Cr, Fe and Co too low in energy beside many of their compounds, so one that has been made can seem unstable, most of all where that element is among its competing phases. In our tests, the formation energies of CoSb, Co₂P, Zr₂Co, HfCo₂, FeGe, FeSi and Cr₃Si lay about 0.1 to 0.2 eV per atom above measured ones, but those of Pt's alloys with Cr or Fe (CrPt₃, FePt, FePt₃ and Fe₃Pt) lay about as far below."], "caution": "Some of these results are doubtful; see the notes after them.", "structure": {"cell": {"a": 8.143, "b": 2.737, "c": 3.926, "beta": 104.47}, "sites": [["Co", "4i", 0.1148, 0, 0.3047], ["Si", "4i", 0.3783, 0, 0.1848]], "relaxed_in": "r²SCAN", "before_relaxation": {"source": "a calculated one from the Alexandria database", "space_group": "C2/m", "cell": {"a": 8.206, "b": 2.806, "c": 3.923, "beta": 104.3}, "sites": [["Co", "4i", 0.1143, 0, 0.3024], ["Si", "4i", 0.3788, 0, 0.1864]]}}, "values": {"formation_energy_eV_per_atom": -0.389, "energy_above_hull_meV_per_atom": 90, "cohesive_energy_eV_per_atom": 5.09, "band_gap_eV": 0.0, "states_at_fermi_level_per_eV_per_atom": 0.36, "unenhanced_sommerfeld_coefficient_mJ_per_K2_per_mol_of_atoms": 0.85, "density_g_per_cm3": 6.82, "volume_Å3_per_atom": 10.59, "magnetic_order": "antiferromagnetic", "kind_of_order_is_decided_in_this_method": true, "net_moment_μB_per_formula_unit": 0.0, "dimensions_of_bonding": 3, "is_polar": false, "nearest_neighbours_Å": {"Co–Si": 2.31}, "neighbours": {"Co": "7 Si (3 at 2.31, 2 at 2.37 and 2 at 2.42 Å) and 6 Co at 2.64 to 2.74 Å", "Si": "7 Co (3 at 2.31, 2 at 2.37 and 2 at 2.42 Å) and 6 Si at 2.61 to 2.76 Å"}, "lowest_mixture_of_other_formulas": [{"formula": "Co5Si3", "space_group": "Pbam", "share_of_atoms": 0.571, "formation_energy_eV_per_atom": -0.353, "structure_is_by_analogy": true}, {"formula": "CoSi2", "space_group": "Fm-3m", "share_of_atoms": 0.429, "formation_energy_eV_per_atom": -0.401, "structure_is_from": "the Materials Project"}], "energy_above_that_mixture_meV_per_atom": -16}, "measured": ["Measured on CoSi (B20, P213): Sommerfeld coefficient 0.55 mJ/(K²·mol of atoms).", "Measured on CoSi (P213): Sommerfeld coefficient 0.5 mJ/(K² mol of atoms) (at a low temperature, from the heat capacity, on a single crystal).", "Measured on CoSi (B20, P213): density 6.5 g/cm³.", "Measured on CoSi (cubic, P213): density 6.6 g/cm³.", "Measured on CoSi (cubic, P213): density 6.65 g/cm³.", "Measured on CoSi (P213): formation enthalpy -100 kJ/mol, or -0.52 eV/atom (298 K).", "Measured on CoSi (FeSi type, P213): formation enthalpy -24 kcal/mol.", "Measured on CoSi (FeSi type, P213): formation enthalpy -0.52 eV/atom."], "notes_on_the_results": {"notes": ["The crystal lies 90 meV per atom above another structure of this formula, a measured one (COD 1010036) in space group P2_13. That structure has a formation energy of −0.479 eV per atom and 10.5 Å³ per atom, and is listed with 8 atoms in its primitive cell. On its own mesh of k-points, that structure's gap is zero in r²SCAN.", "DFT often gives a metal weak moments that the real one lacks, so this one's may not be real."]}, "run_times": {"relaxation_and_ground_state": ["The learned potential PET-OMat, first guess at the structure, which DFT may not use (4 atoms): 8 s on 4 vCPUs (AMD EPYC).", "r²SCAN single point, 12 runs: from 6 s (4 atoms, 864 k-points, light settings) to 13 s (8 atoms, 432 k-points, spin-polarised, light settings) on 4 vCPUs (AMD EPYC), summing to 2.0 min.", "r²SCAN single point, 6 runs (8 atoms, spin-polarised): from 6 s (486 k-points, light settings) to 22 s (2,688 k-points) on 16 vCPUs (AMD EPYC), summing to 64 s.", "r²SCAN relaxation, 6 runs (spin-polarised): from 10 s (8 atoms, 448 k-points, 6 steps) to 38 s (8 atoms, 2,688 k-points, 4 steps) on 16 vCPUs, summing to 2.0 min.", "r²SCAN single point with band energies (8 atoms, 2,688 k-points, bands at 668 k-points, spin-polarised): 22 s on 16 vCPUs (AMD EPYC).", "Together these used 64 vCPU-minutes."]}}